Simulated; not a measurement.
{"material": "NiSi₂ on H-terminated diamond(001)", "family": "contacts to diamond", "design": {"semiconductor": "diamond", "face": "(001)", "contact": "NiSi2", "termination": "H"}, "name": "NiSi₂ on H-terminated diamond(001)", "semiconductor": "diamond", "semiconductor_face": "(001)", "contact": "NiSi2", "contact_structure": "fluorite type", "contact_space_group": "Fm-3m", "spin": "none, so any magnetic order is left out", "terminating_element": "H", "segregated_element": null, "method": "Periodic cells of alternating semiconductor and contact, each with two interfaces and its own orientation of the contact, which takes the strain. The learned potential PET-MAD chose each cell's endings and arrangement. Our DFT code then relaxed all but the semiconductor's middle in r²SCAN (PAW, 480 eV). A barrier joins r²SCAN's Fermi level to the bulk's HSE06 band edges through the electrostatic potential in that middle, with spin–orbit coupling in the valence edge. It and the interface energy are means of the cell's two interfaces. The interface energy is against the bulk semiconductor and the strained contact, whose strain energy is the learned potential's, at the chemical potentials given, which are in the middle of any range that is left free, and against the pure element for any added atoms. That with no reservoir has each cell at the potentials that favour it least, of those that the two crystals allow. A relaxation has settled once its forces are under 0.12 eV/Å and the next step promises under 0.03 eV, or once they are under 0.35 eV/Å and two steps have gained under 0.03 eV.", "check_against_measurements": {"summary": "This method failed its comparison with measurements on such contacts. Against published hole barriers of 38 contacts on bare or terminated diamond, it was 0.62 eV off (root mean square), and 0.31 eV too high on average. The difference between two contacts or terminations was 0.66 eV off, which ties with the 0.67 eV of predicting none. Compounds and interface energies are unchecked. That comparison came before terminated faces were made to keep their order, and a rerun of most of those cases was no better. The calculated gap is 5.30 eV, against a measured 5.47 (as quoted by Baumann and Nemanich, Journal of Applied Physics 83, 2072, 1998). So these values are this method's, and aren't known to be a real contact's.", "properties": {}}, "notes": ["with one cell, the barrier is that of the arrangement found, and another search could give a different one", "every interface is clean and at 0 K; the search lets the outer 3 to 4 Å of each crystal mix, which for a reactive metal can take up most or all of the contact, as that may be only 11 Å thick", "the search is short and can miss the lowest arrangement, and the barriers have no image lowering or band bending", "the k-mesh is shifted to leave out the zone's centre, so states at a band's very edge aren't sampled; a negative barrier means that the Fermi level lies in the band, and its size is rough", "VASP supplied the band edges' small steps from the k-mesh to the true extrema, and the spin–orbit shift", "each face has one terminating atom for each of its outer atoms, and the search favoured arrangements that keep that layer on it under the contact"], "caution": "Some of these results are doubtful; see the notes after them.", "electron_barrier_eV": 4.89, "hole_barrier_eV": 0.4, "hse06_band_gap_eV": 5.3, "interface_energy_J_per_m2": 1.13, "interface_energy_with_no_reservoir_J_per_m2": 1.13, "values_are": "means over the cells", "cells_without_a_result": 0, "barrier_standard_error_eV": 0.14, "barrier_standard_error_is": "from the 0.14 eV by which such a contact's cells usually scatter", "chemical_potentials_against_the_elements_eV": {"C": 0.0, "Ni": -0.53, "Si": -0.26}, "cells": [{"contact_face": "(110)", "contact_strains_percent": [-0.8, -6.5], "area_angstrom2": 38.0, "formula": "C132H12Ni14Si28", "electron_barrier_eV": 4.89, "hole_barrier_eV": 0.4, "interface_energy_J_per_m2": 1.13, "k_mesh": [6, 4, 1], "largest_force_eV_per_angstrom": 0.27, "relaxation_settled": true, "thickest_mixed_layer_angstrom": 0.0, "contact_atoms": 42, "contact_atoms_over_3.6_angstrom_from_the_semiconductors": 42, "structure_from_the_learned_potential": {"lattice_angstrom": [[5.035, 0.0, 0.0], [0.0, 7.553, 0.0], [0.004, 0.979, 38.361]], "species": ["Ni", "Ni", "Si", "Si", "Si", "Si", "Ni", "Ni", "Si", "Si", "Si", "Si", "H", "H", "H", "H", "H", "H", "C", "C", "C", "C", "C", "C", "C", "C", "C", "C", "C", "C", "C", "C", "C", "C", "C", "C", "C", "C", "C", "C", "C", "C", "C", "C", "C", "C", "C", "C", "C", "C", "C", "C", "C", "C", "C", "C", "C", "C", "C", "C", "C", "C", "C", "C", "C", "C", "C", "C", "C", "C", "C", "C", "C", "C", "C", "C", "C", "C", "C", "C", "C", "C", "C", "C", "C", "C", "C", "C", "C", "C", "C", "C", "C", "C", "C", "C", "C", "C", "C", "C", "C", "C", "C", "C", "C", "C", "C", "C", "C", "C", "C", "C", "C", "C", "C", "C", "C", "C", "C", "C", "C", "C", "C", "C", "C", "C", "C", "C", "C", "C", "C", "C", "C", "C", "C", "C", "C", "C", "C", "C", "C", "C", "C", "C", "C", "C", "C", "C", "C", "C", "H", "H", "H", "H", "H", "H", "Si", "Si", "Si", "Si", "Ni", "Ni", "Si", "Si", "Si", "Si", "Ni", "Ni", "Si", "Si", "Si", "Si", "Ni", "Ni", "Si", "Si", "Si", "Si", "Ni", "Ni", "Si", "Si", "Si", "Si", "Ni", "Ni"], "cartesian_positions_angstrom": [[4.051, 6.996, -14.909], [4.052, 3.218, -14.911], [0.29, 1.331, -14.762], [2.779, 1.331, -14.764], [0.289, 5.108, -14.762], [2.78, 5.108, -14.764], [1.538, 5.104, -12.904], [1.537, 1.328, -12.9], [2.854, 6.994, -12.801], [2.855, 3.216, -12.803], [0.212, 6.994, -12.804], [0.211, 3.216, -12.805], [1.238, 3.781, -9.834], [3.796, 3.774, -9.83], [1.231, 1.264, -9.832], [3.782, 1.273, -9.835], [3.8, 6.299, -9.825], [1.244, 6.298, -9.826], [0.808, 3.78, -8.83], [4.228, 3.782, -8.827], [4.219, 1.263, -8.832], [0.801, 1.265, -8.827], [4.228, 6.3, -8.82], [0.81, 6.297, -8.823], [1.162, 2.523, -8.018], [1.168, 5.034, -8.016], [3.871, 5.04, -8.013], [3.868, 0.006, -8.016], [3.868, 2.523, -8.02], [1.163, 7.561, -8.018], [2.518, 5.04, -7.201], [2.515, 0.009, -7.207], [2.514, 2.518, -7.207], [0.004, 5.038, -7.03], [5.032, 7.56, -7.032], [-0.002, 2.517, -7.029], [2.52, 6.304, -6.277], [2.517, 1.265, -6.277], [2.516, 3.777, -6.28], [5.034, 1.26, -6.177], [-0.001, 3.778, -6.179], [5.035, 6.301, -6.179], [1.271, 1.266, -5.34], [3.762, 3.782, -5.34], [1.27, 3.778, -5.342], [3.762, 1.261, -5.337], [3.765, 6.299, -5.336], [1.272, 6.298, -5.339], [1.276, 2.524, -4.45], [3.761, 2.522, -4.453], [1.271, 0.006, -4.452], [1.274, 5.036, -4.453], [3.764, 7.556, -4.449], [3.762, 5.04, -4.452], [2.518, 0.0, -3.561], [2.518, 2.518, -3.561], [2.518, 5.036, -3.561], [0.0, 0.0, -3.561], [0.0, 2.518, -3.561], [0.0, 5.036, -3.561], [2.518, 1.259, -2.67], [2.518, 3.777, -2.67], [2.518, 6.294, -2.67], [0.0, 1.259, -2.67], [0.0, 3.777, -2.67], [5.036, 6.294, -2.67], [3.777, 6.294, -1.78], [3.777, 1.259, -1.78], [3.777, 3.777, -1.78], [1.259, 6.294, -1.78], [1.259, 1.259, -1.78], [1.259, 3.777, -1.78], [3.777, 7.553, -0.89], [3.777, 2.518, -0.89], [3.777, 5.036, -0.89], [1.259, 7.553, -0.89], [1.259, 2.518, -0.89], [1.259, 5.036, -0.89], [0.0, 5.036, 0.0], [0.0, 0.0, 0.0], [0.0, 2.518, 0.0], [2.518, 5.036, 0.0], [2.518, 0.0, 0.0], [2.518, 2.518, 0.0], [0.0, 6.294, 0.89], [0.0, 1.259, 0.89], [0.0, 3.777, 0.89], [2.518, 6.294, 0.89], [2.518, 1.259, 0.89], [2.518, 3.777, 0.89], [1.259, 3.777, 1.78], [1.259, 6.294, 1.78], [1.259, 1.259, 1.78], [3.777, 3.777, 1.78], [3.777, 6.294, 1.78], [3.777, 1.259, 1.78], [1.259, 5.036, 2.67], [1.259, 7.553, 2.67], [1.259, 2.518, 2.67], [3.777, 5.036, 2.67], [3.777, 7.553, 2.67], [3.777, 2.518, 2.67], [2.518, 2.518, 3.561], [2.518, 5.036, 3.561], [2.518, 0.0, 3.561], [5.036, 2.518, 3.561], [5.036, 5.036, 3.561], [5.036, 0.0, 3.561], [2.519, 3.775, 4.444], [2.52, 6.294, 4.445], [2.516, 1.259, 4.446], [5.038, 3.775, 4.45], [0.003, 1.262, 4.449], [5.038, 6.294, 4.452], [1.272, 3.779, 5.337], [1.273, 6.294, 5.338], [3.766, 1.26, 5.332], [1.27, 1.262, 5.337], [3.768, 3.775, 5.334], [3.766, 6.293, 5.336], [1.271, 7.556, 6.227], [1.273, 5.036, 6.23], [1.271, 2.52, 6.226], [3.767, 0.002, 6.224], [3.764, 2.516, 6.224], [3.763, 5.032, 6.225], [5.034, 5.035, 7.07], [5.035, 7.554, 7.069], [5.034, 2.52, 7.066], [2.52, 7.555, 7.164], [2.52, 5.036, 7.167], [2.518, 2.517, 7.162], [5.038, 6.297, 7.914], [5.033, 1.26, 7.913], [5.036, 3.776, 7.919], [2.515, 3.777, 8.093], [2.516, 6.296, 8.089], [2.52, 1.26, 8.092], [3.87, 6.294, 8.898], [3.871, 3.774, 8.904], [1.164, 6.292, 8.902], [1.162, 1.257, 8.9], [1.162, 3.784, 8.907], [3.872, 1.258, 8.904], [4.232, 5.036, 9.707], [0.804, -0.003, 9.708], [0.811, 5.04, 9.725], [4.227, -0.002, 9.712], [0.798, 2.519, 9.703], [4.22, 2.515, 9.722], [3.805, 5.039, 10.712], [3.796, -0.003, 10.715], [1.226, 7.546, 10.715], [1.238, 5.047, 10.73], [3.791, 2.514, 10.729], [1.221, 2.517, 10.712], [2.854, 4.217, 13.686], [0.211, 4.218, 13.687], [0.211, 0.442, 13.693], [2.855, 0.442, 13.692], [1.536, 2.331, 13.789], [1.536, 6.108, 13.793], [2.78, 2.322, 15.651], [0.29, 6.097, 15.651], [0.29, 2.321, 15.65], [2.781, 6.098, 15.652], [4.052, 4.208, 15.798], [4.052, 0.433, 15.802], [2.803, 4.205, 17.672], [2.803, 0.428, 17.674], [0.27, 0.428, 17.673], [0.27, 4.205, 17.672], [1.536, 2.316, 17.67], [1.536, 6.092, 17.671], [0.293, 6.09, 19.624], [0.293, 2.313, 19.624], [2.782, 2.313, 19.624], [2.782, 6.09, 19.624], [4.055, 4.2, 19.624], [4.055, 0.424, 19.626], [2.804, 0.422, 21.576], [2.804, 4.199, 21.575], [0.272, 4.199, 21.575], [0.272, 0.422, 21.576], [1.538, 6.086, 21.58], [1.538, 2.31, 21.581]]}, "structure_relaxed_in_r2scan": {"lattice_angstrom": [[5.035, 0.0, 0.0], [0.0, 7.553, 0.0], [0.02, 0.986, 38.428]], "species": ["Ni", "Ni", "Si", "Si", "Si", "Si", "Ni", "Ni", "Si", "Si", "Si", "Si", "H", "H", "H", "H", "H", "H", "C", "C", "C", "C", "C", "C", "C", "C", "C", "C", "C", "C", "C", "C", "C", "C", "C", "C", "C", "C", "C", "C", "C", "C", "C", "C", "C", "C", "C", "C", "C", "C", "C", "C", "C", "C", "C", "C", "C", "C", "C", "C", "C", "C", "C", "C", "C", "C", "C", "C", "C", "C", "C", "C", "C", "C", "C", "C", "C", "C", "C", "C", "C", "C", "C", "C", "C", "C", "C", "C", "C", "C", "C", "C", "C", "C", "C", "C", "C", "C", "C", "C", "C", "C", "C", "C", "C", "C", "C", "C", "C", "C", "C", "C", "C", "C", "C", "C", "C", "C", "C", "C", "C", "C", "C", "C", "C", "C", "C", "C", "C", "C", "C", "C", "C", "C", "C", "C", "C", "C", "C", "C", "C", "C", "C", "C", "C", "C", "C", "C", "C", "C", "H", "H", "H", "H", "H", "H", "Si", "Si", "Si", "Si", "Ni", "Ni", "Si", "Si", "Si", "Si", "Ni", "Ni", "Si", "Si", "Si", "Si", "Ni", "Ni", "Si", "Si", "Si", "Si", "Ni", "Ni", "Si", "Si", "Si", "Si", "Ni", "Ni"], "cartesian_positions_angstrom": [[4.027, 6.995, -14.926], [4.027, 3.218, -14.927], [0.268, 1.33, -14.772], [2.752, 1.33, -14.773], [0.268, 5.106, -14.773], [2.752, 5.106, -14.774], [1.511, 5.106, -12.91], [1.511, 1.33, -12.908], [2.838, 6.995, -12.838], [2.838, 3.217, -12.839], [0.183, 6.995, -12.84], [0.183, 3.218, -12.84], [1.244, 3.774, -9.838], [3.801, 3.776, -9.833], [1.24, 1.254, -9.846], [3.799, 1.252, -9.841], [3.798, 6.287, -9.843], [1.239, 6.288, -9.842], [0.815, 3.77, -8.832], [4.228, 3.775, -8.826], [4.224, 1.252, -8.833], [0.811, 1.254, -8.838], [4.223, 6.289, -8.836], [0.81, 6.292, -8.836], [1.165, 2.51, -8.02], [1.162, 5.032, -8.024], [3.871, 5.034, -8.017], [3.868, -0.008, -8.022], [3.87, 2.512, -8.022], [1.165, 7.55, -8.023], [2.515, 5.03, -7.22], [2.515, -0.004, -7.216], [2.518, 2.514, -7.215], [0.001, 5.034, -7.025], [5.034, 7.551, -7.03], [-0.001, 2.516, -7.026], [2.518, 6.288, -6.29], [2.518, 1.254, -6.288], [2.518, 3.774, -6.288], [5.037, 1.255, -6.177], [0.0, 3.775, -6.175], [5.034, 6.294, -6.175], [1.275, 1.254, -5.339], [3.761, 3.773, -5.34], [1.274, 3.773, -5.342], [3.763, 1.254, -5.34], [3.76, 6.289, -5.341], [1.274, 6.288, -5.343], [1.273, 2.515, -4.451], [3.763, 2.513, -4.452], [1.272, -0.008, -4.452], [1.273, 5.031, -4.451], [3.763, 7.547, -4.451], [3.763, 5.031, -4.45], [2.518, 0.0, -3.561], [2.518, 2.518, -3.561], [2.518, 5.036, -3.561], [0.0, 0.0, -3.561], [0.0, 2.518, -3.561], [0.0, 5.036, -3.561], [2.518, 1.259, -2.67], [2.518, 3.777, -2.67], [2.518, 6.294, -2.67], [0.0, 1.259, -2.67], [0.0, 3.777, -2.67], [5.036, 6.294, -2.67], [3.777, 6.294, -1.78], [3.777, 1.259, -1.78], [3.777, 3.777, -1.78], [1.259, 6.294, -1.78], [1.259, 1.259, -1.78], [1.259, 3.777, -1.78], [3.777, 7.553, -0.89], [3.777, 2.518, -0.89], [3.777, 5.036, -0.89], [1.259, 7.553, -0.89], [1.259, 2.518, -0.89], [1.259, 5.036, -0.89], [0.0, 5.036, 0.0], [0.0, 0.0, 0.0], [0.0, 2.518, 0.0], [2.518, 5.036, 0.0], [2.518, 0.0, 0.0], [2.518, 2.518, 0.0], [0.0, 6.294, 0.89], [0.0, 1.259, 0.89], [0.0, 3.777, 0.89], [2.518, 6.294, 0.89], [2.518, 1.259, 0.89], [2.518, 3.777, 0.89], [1.259, 3.777, 1.78], [1.259, 6.294, 1.78], [1.259, 1.259, 1.78], [3.777, 3.777, 1.78], [3.777, 6.294, 1.78], [3.777, 1.259, 1.78], [1.259, 5.036, 2.67], [1.259, 7.553, 2.67], [1.259, 2.518, 2.67], [3.777, 5.036, 2.67], [3.777, 7.553, 2.67], [3.777, 2.518, 2.67], [2.518, 2.518, 3.561], [2.518, 5.036, 3.561], [2.518, 0.0, 3.561], [5.036, 2.518, 3.561], [5.036, 5.036, 3.561], [5.036, 0.0, 3.561], [2.52, 3.777, 4.445], [2.52, 6.294, 4.444], [2.518, 1.259, 4.446], [5.036, 3.777, 4.458], [-0.002, 1.259, 4.459], [5.037, 6.294, 4.457], [1.276, 3.774, 5.341], [1.276, 6.296, 5.34], [3.76, 1.256, 5.345], [1.274, 1.26, 5.343], [3.762, 3.778, 5.345], [3.763, 6.292, 5.341], [1.276, 7.553, 6.23], [1.277, 5.035, 6.226], [1.274, 2.517, 6.234], [3.76, -0.004, 6.233], [3.76, 2.517, 6.233], [3.762, 5.037, 6.234], [5.04, 5.035, 7.066], [5.037, 7.549, 7.066], [5.034, 2.516, 7.07], [2.516, 7.552, 7.179], [2.517, 5.038, 7.177], [2.517, 2.515, 7.181], [5.037, 6.292, 7.922], [5.035, 1.255, 7.92], [5.038, 3.777, 7.921], [2.519, 3.779, 8.103], [2.523, 6.294, 8.107], [2.516, 1.256, 8.108], [3.871, 6.294, 8.915], [3.868, 3.775, 8.91], [1.172, 6.29, 8.911], [1.166, 1.255, 8.914], [1.171, 3.777, 8.913], [3.867, 1.258, 8.912], [4.231, 5.032, 9.72], [0.813, -0.006, 9.722], [0.817, 5.035, 9.726], [4.227, 0.0, 9.722], [0.817, 2.517, 9.722], [4.231, 2.517, 9.72], [3.801, 5.037, 10.725], [3.796, -0.002, 10.727], [1.246, 7.544, 10.726], [1.248, 5.039, 10.732], [3.802, 2.516, 10.726], [1.249, 2.516, 10.728], [2.855, 4.208, 13.725], [0.2, 4.208, 13.727], [0.2, 0.432, 13.728], [2.855, 0.432, 13.726], [1.528, 2.32, 13.795], [1.529, 6.096, 13.797], [2.77, 2.319, 15.66], [0.285, 6.095, 15.66], [0.286, 2.319, 15.659], [2.771, 6.095, 15.661], [4.045, 4.207, 15.813], [4.045, 0.431, 15.813], [2.802, 4.206, 17.694], [2.802, 0.429, 17.695], [0.255, 0.429, 17.694], [0.255, 4.206, 17.694], [1.528, 2.318, 17.692], [1.528, 6.094, 17.692], [0.284, 6.093, 19.657], [0.284, 2.316, 19.657], [2.773, 2.316, 19.657], [2.773, 6.093, 19.657], [4.046, 4.205, 19.657], [4.046, 0.428, 19.657], [2.803, 0.427, 21.62], [2.803, 4.204, 21.62], [0.256, 4.204, 21.619], [0.256, 0.428, 21.62], [1.529, 6.092, 21.622], [1.529, 2.316, 21.622]]}}], "notes_on_the_results": {"notes": ["at hole barriers under 0.59 eV the Fermi level is inside r²SCAN's own valence band, whose holes may hold the barrier up"]}, "run_times": ["structure search with the learned potential PET-MAD, 2 runs (120 to 186 atoms): 848 to 1,565 s each on 16 vCPUs (AMD EPYC).", "r²SCAN relaxation in our DFT code (186 atoms): 251 s on 16 vCPUs (Intel Xeon).", "r²SCAN single point in our DFT code (186 atoms): 776 s on 16 vCPUs (AMD EPYC)."]}